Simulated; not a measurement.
{"formula": "YCu8In3", "space_group": "R3m", "property": "optical response and colour of a metal", "method": {"name": "r²SCAN", "program": "dft", "known_error": "In our tests on 21 metals, its reflectance near 633 nm missed the measured one by 4 percentage points in the median, but by 19 to 28 in copper, TiN and AuAl₂, and in an earlier test by 38 in VN."}, "notes": ["The spectrum is that of independent particles, without local fields or spin–orbit coupling. The free electrons' damping isn't calculated, but taken as 0.1 eV. The transitions between bands are smeared by 0.1 eV, and their lifetimes, which would smooth peaks and dips, are left out.", "A reflectance is a flat surface's at normal incidence, and the colour is that of its mirror reflection in daylight. They and ε are means over polarisations. The film is free-standing and has that mean ε, and the sunlight is AM1.5G. The sphere is far smaller than the wavelength, and a value for a range is a mean over photon energy. The dip is the lowest clear local minimum from 390 to 750 nm, and its place is only rough.", "r²SCAN puts the filled d bands of Cu too high, so any transitions from them begin too low, in a true metal by some tenths of an eV.", "The lowest plasmon is taken as the first energy at which ε₁ rises through zero with an ε₂ under 2, or under 5 if that zero is sharp. The strongest peak of energy loss can lie far higher. Over 8 eV ε₁ often grazes zero, so the plasmon can be many eV wide, and another zero could have counted. Its energy hasn't been tested against measurement."], "values": {"unscreened_plasma_energy_of_free_electrons_eV": 3.71, "least_unscreened_plasma_energy_over_polarisations_eV": 3.39, "polarisation_of_plasmon_and_onset": "across c", "lowest_plasmon_eV": 13.06, "interband_onset_eV": null, "reflectance_percent": {"450 nm": 58, "550 nm": 67, "633 nm": 67, "650 nm": 68}, "permittivity_at_633_nm": {"ε1": -12, "ε2": 26}, "dip_in_reflectance": {"wavelength_nm": 440, "reflectance_percent": 57}, "interband_ε2": {"0.5 eV": 91, "0.75 eV": 68, "1 eV": 63, "1.25 eV": 49, "1.5 eV": 46, "2 eV": 25, "3 eV": 15, "5 eV": 6.6}, "plasmonic_quality_−ε1/ε2_at_633_nm": 0.46, "colour_CIELAB": {"L*": 85, "a*": -1, "b*": 7, "C*": 7}, "sunlight_absorbed_by_an_opaque_piece_percent": 33, "daylight_through_a_10_nm_film_percent": 19, "width_of_hyperbolic_range_eV": 0.0, "absorption_of_a_small_sphere_in_water_um2_per_um3": {"400 to 700 nm": 14, "700 to 1350 nm": 3.0}, "mean_interband_ε2_from_800_to_2500_nm": 63}, "structure": {"cell": {"a": 5.024, "c": 24.829}, "sites": [["Y", "3a", 0, 0, 0], ["Cu", "3a", 0, 0, 0.1872], ["Cu", "3a", 0, 0, 0.6879], ["Cu", "9b", 0.1657, 0.8343, 0.772], ["Cu", "9b", 0.1675, 0.8325, 0.269], ["In", "3a", 0, 0, 0.3779], ["In", "3a", 0, 0, 0.4997], ["In", "3a", 0, 0, 0.8738]], "relaxed_in": "r²SCAN", "starting_structure": "a calculated one from the Alexandria database"}, "ground_state": {"method": "r²SCAN", "program": "dft", "energy_above_hull_meV_per_atom": 12, "magnetic_order": "none"}, "notes_on_the_results": {"notes": ["The free electrons' plasma energy is 3.71 eV (3.9 across c and 3.4 along c). The plasmon is given for light polarised across c, where the crystal conducts best. That polarisation's ε₁ first rises through zero at 0.39 eV, but with an ε₂ of 95 that is too damped to count as a plasmon. The lowest zero that is sharp, or has little loss, is the plasmon at 13.06 eV.", "Up to 8 eV, the mean ε₂ of the transitions between bands has a local peak of 93 at 0.6 eV. For light polarised across c, the ε₂ of the transitions between bands is already over 1 at 0.3 eV, the lowest energy that is looked at, so no onset is given. A clear window, in which it stays under 1 just above the plasmon, is looked for only where the plasmon lies under 5 eV.", "At 633 nm, depending on the polarisation, it reflects 66% across c and 69% along c, a contrast of 4 points by the unrounded values.", "The absorption of a small sphere of it in water has no strong, clear peak between 0.5 and 5 eV, but rises to 81 μm² per μm³ by 5 eV. The sphere's plasmon needs ε₁ near −3.5 and a small ε₂.", "From 0.64 eV to 0.80 eV, ε₁ is negative for one polarisation and positive for another, and that is the widest of several such stretches. But to count as hyperbolic it has to be larger in size than ε₂ in both, and no such range is 0.05 eV wide. Within that stretch it comes nearest at 0.72 eV, where ε is −4.5 + 76i across c and 8.1 + 74i along c."]}, "run_times": {"this_property": ["r²SCAN single point with independent-particle optics (12 atoms, 392 k-points, 163 bands, k·p interpolation between the k-points): 2.7 min on 4 vCPUs (AMD EPYC)."]}}